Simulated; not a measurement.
{"material": "amorphous Ta₅₀Bi₄₅Ge₅ oxide", "nominal_atomic_percent": {"Bi": 14.88, "Ge": 1.65, "O": 66.94, "Ta": 16.53}, "how_its_cells_were_made": "The learned potential PET-MAD-S 1.6 cooled 6 melts of about 102 atoms (starting temperature 4000 to 4400 K) at 88 to 98 K/ps, with its pressure corrected to DFT's, to 45% of their starting temperature, and then to 300 K in a few ps. VASP, in r²SCAN+rVV10 without spin, then relaxed each glass's atoms and volume at 0 K. Springs kept the hot anions from pairing. So fast a quench leaves more disorder than a real glass has, and the composition may really crystallise or unmix.", "cell": "Number 6 of 6. One cell's values scatter about the glass's.", "atoms_in_the_cell": {"Bi": 15, "Ge": 2, "O": 69, "Ta": 17}, "structure": {"method": "A learned potential's quench, last relaxed in r²SCAN+rVV10 by our DFT code.", "cubic_cell_side_angstrom": 11.714, "positions_angstrom": {"Bi": [[3.96, 5.77, 5.07], [11.66, 3.01, 9.01], [10.04, 9.27, 5.89], [8.13, 3.75, 9.42], [1.98, 8.98, 9.16], [6.62, 6.07, 7.38], [9.49, 0.46, 11.65], [4.09, 1.25, 11.55], [0.02, 5.7, 10.95], [6.7, 10.46, 8.35], [3.81, 2.34, 4.33], [2.45, 0.61, 7.69], [0.56, 0.63, 4.24], [1.29, 10.44, 0.77], [6.03, 11.29, 4.69]], "Ge": [[6.89, 6.79, 2.94], [11.35, 3.94, 2.84]], "O": [[5.32, 7.1, 3.48], [6.16, 10.12, 6.36], [8.0, 10.71, 3.94], [4.09, 7.97, 10.15], [4.19, 5.1, 10.18], [6.55, 8.05, 8.57], [2.83, 10.13, 11.07], [0.19, 1.14, 7.52], [6.89, 3.07, 2.91], [10.08, 4.99, 9.54], [2.46, 6.34, 0.3], [11.48, 0.65, 0.41], [11.39, 4.8, 7.19], [2.52, 9.79, 2.42], [1.43, 8.19, 7.04], [2.28, 3.54, 0.96], [4.44, 8.32, 0.97], [0.2, 8.86, 10.98], [11.25, 4.11, 4.56], [9.56, 10.52, 1.33], [6.75, 3.42, 11.47], [10.45, 1.23, 5.02], [2.33, 0.76, 0.94], [6.26, 6.68, 11.47], [4.77, 3.66, 5.64], [9.67, 4.21, 2.38], [3.42, 4.33, 3.46], [9.41, 0.03, 7.24], [8.63, 5.57, 7.13], [1.47, 4.91, 9.6], [2.89, 6.84, 2.94], [10.33, 1.28, 9.72], [0.2, 2.39, 2.35], [6.68, 3.81, 7.72], [4.88, 10.54, 9.45], [7.16, 5.35, 1.96], [7.22, 5.7, 9.4], [1.63, 2.07, 10.29], [0.2, 10.01, 5.3], [9.11, 7.94, 11.18], [11.46, 7.16, 9.18], [2.98, 10.17, 7.5], [0.63, 5.24, 2.22], [3.78, 5.62, 7.53], [0.96, 10.98, 9.08], [7.61, 8.17, 2.17], [9.43, 2.79, 7.65], [1.86, 5.53, 5.39], [6.68, 9.21, 10.91], [5.25, 9.8, 3.38], [10.71, 9.61, 8.14], [8.69, 3.29, 5.01], [10.05, 8.78, 3.67], [4.42, 1.15, 6.3], [10.63, 7.34, 6.33], [5.09, 11.24, 0.53], [4.78, 2.34, 1.5], [1.9, 3.4, 7.45], [4.23, 2.84, 8.56], [2.06, 11.61, 5.67], [6.31, 1.05, 8.59], [1.67, 2.49, 4.94], [11.4, 3.51, 11.45], [7.77, 6.0, 4.3], [9.05, 7.65, 8.77], [9.8, 10.62, 10.18], [4.55, 5.16, 1.2], [3.23, 8.65, 4.82], [7.18, 1.43, 6.1]], "Ta": [[10.24, 6.26, 7.79], [10.87, 11.56, 8.54], [10.36, 8.71, 9.93], [3.89, 8.63, 2.9], [9.06, 1.71, 6.24], [3.14, 4.41, 8.71], [5.95, 3.82, 1.31], [0.9, 4.11, 5.9], [2.01, 9.5, 5.94], [8.76, 9.57, 2.69], [2.54, 5.26, 1.91], [4.34, 6.57, 11.36], [7.43, 7.55, 10.22], [4.81, 9.72, 11.17], [0.99, 2.24, 0.36], [8.21, 4.26, 3.57], [5.65, 2.21, 7.34]]}}, "density": {"method": "The volume that VASP's r²SCAN+rVV10 gave after the learned potential's quench.", "known_error": "It was 4% from the measured density (root mean square) in 45 oxide glasses and dense films.", "g_per_cm3": 7.71}, "thermal_conductivity": {"method": "Calculated by the harmonic theory of Allen and Feldman, in r²SCAN+rVV10 without spin, by our plane-wave PAW DFT code. That relaxed the cell's atoms again at its volume, to 0.003 eV/Å, and found its force constants by perturbation theory, at 500 eV and Γ. They were interpolated to 4×4×4 wavevectors, with the long-ranged forces of the Born charges. A mode's diffusivity sums its couplings to the others by the heat flux, and we gave that sum's delta function a Gaussian's standard deviation of 0.93 meV, which is four spacings of the lower half of the modes. The modes have Bose–Einstein statistics, and the structure is frozen at every temperature. Anharmonicity, the long free paths of sound waves, any electrons' heat and a film's interfaces are left out.", "known_error": "It usually reads low, and it failed its check on films. For about 55 bulk oxide glasses at room temperature, it gave a median 0.8 of the measured value, and 0.65 to 1.1 for eight in ten. About a quarter of those were measured as diffusivities, which we multiplied by our own heat capacities. For 19 oxide and nitride films the median was 0.8 too, but that range was 0.5 to 1.6, and it predicted the changes between one laboratory's films no better than assuming none. In–Zn and In–Ga–Zn oxides read 0.45 to 0.75, and no oxide of Hf or Zr could be checked. Other temperatures are nearly unchecked, and the cold values can be much lower still, as Si₃N₄'s was at 100 K.", "at_300_k_w_per_m_k": 0.542, "along_x_y_and_z_at_300_k_w_per_m_k": [0.536, 0.562, 0.526], "by_temperature_w_per_m_k": {"100 K": 0.292, "150 K": 0.387, "200 K": 0.456, "250 K": 0.505, "300 K": 0.542, "400 K": 0.588, "500 K": 0.614, "600 K": 0.63}}, "dielectric_response": {"method": "Perturbation theory in r²SCAN+rVV10 by our DFT code, on a shifted 2×2×2 mesh, with the ions' part from the harmonic modes at Γ. One soft mode can dominate that part in a cell.", "known_error": "These weren't themselves checked against measurements. In 356 oxide cells both constants were a median 2% above those of a method in VASP, whose static constant erred by about 25% against measured oxides. That one was 1.6 to 1.8 times too high for five of nine films with much La or Zr, and only 0.4 to 0.6 of the four highest measured constants, those of Nb₂O₅, SrTa₂O₆, LaLuO₃ and a bismuth borate.", "electronic_dielectric_constant": 4.39, "static_dielectric_constant": 25.8, "mean_born_charges_e": {"Bi": 4.13, "Ge": 3.75, "O": -2.46, "Ta": 5.88}}, "run_times": ["r²SCAN+rVV10 relaxation, perturbation theory with a field and Allen–Feldman sums in our DFT code (103 atoms): 932 s on 16 vCPUs (AMD EPYC)."]}